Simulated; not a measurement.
{"formula": "CsNiF3", "space_group": "P6_3/mmc", "property": "electronic permittivity and Born charges", "method": {"name": "HSE06 perturbation theory, with the ions held, on the structure from r²SCAN+U (U = 2.4 eV on Ni), in its magnetic order", "program": "dft", "known_error": "In our tests of HSE06 on 15 magnetic insulators, beside four in which it gave no value or didn't finish, the electronic permittivity was typically 6% from the measured one, and no crystal's mean error was much over 10%, except in two compounds of Eu, whose values were 20 and 51% too high."}, "notes": ["The indices and the reflectance, at normal incidence, hold well below the gap and above the vibrations, and the polarisability is by Clausius and Mossotti's relation. A single permittivity is a mean over directions, and the single index and the reflectance follow from the mean electronic permittivity. The principal indices are listed lowest first, and the birefringence is their spread.", "Tensors have x along a and y in the plane of a and b, and a Born tensor is that of the atom at its site's listed position, with a row for each direction of the field.", "The structure's stability wasn't tested in HSE06.", "The remaining notes are on the crystal's structure and ground state.", "In our tests on five chlorides and bromides, the gap in r²SCAN with a U was up to 1.5 eV too narrow. We have tested no fluoride, whose gap may be several eV too narrow.", "r²SCAN+U can choose the wrong magnetic order, or give one to a crystal that really has none."], "caution": "The crystal's structure or ground state is in some doubt; see the notes after the results.", "values": {"electronic_permittivity": 2.25, "refractive_index": 1.5, "principal_refractive_indices": [1.489, 1.489, 1.525], "birefringence": 0.036, "reflectance_below_the_gap": 0.04, "electronic_polarisability_Å3_per_formula_unit": 6.19, "electronic_permittivity_tensor": [[2.22, 0, 0], [0, 2.22, 0], [0, 0, 2.33]], "born_charges_e": [{"site": "Cs", "mean": 1.35, "tensor": [[1.42, 0, 0], [0, 1.42, 0], [0, 0, 1.21]]}, {"site": "Ni", "mean": 1.93, "tensor": [[1.67, 0, 0], [0, 1.67, 0], [0, 0, 2.46]]}, {"site": "F", "mean": -1.1, "tensor": [[-0.88, 0, 0], [0, -1.19, 0], [0, 0, -1.22]]}]}, "measured": ["Measured: refractive index 1.4784 (at 589 nm, middle principal value).", "Measured: refractive index 1.5102 (at 589 nm, greatest principal value)."], "structure": {"cell": {"a": 6.24, "c": 5.216}, "sites": [["Cs", "2c", "1/3", "2/3", 0.25], ["Ni", "2a", 0, 0, 0], ["F", "6h", 0.8578, 0.7156, 0.25]], "relaxed_in": "r²SCAN+U (U = 2.4 eV on Ni)", "starting_structure": "a calculated one from the Materials Project"}, "ground_state": {"method": "r²SCAN+U", "program": "dft", "energy_above_hull_meV_per_atom": 8, "magnetic_order": "ferromagnetic", "kind_of_order_is_decided_in_this_method": false}, "notes_on_the_results": {"notes": ["The remaining notes are on the crystal's structure and ground state.", "The crystal lies 8 meV per atom above another structure of this formula, one from the Materials Project in space group R-3m.", "The magnetic order is undecided, since the lowest states are too close to rank with confidence."]}, "run_times": {"this_property": ["HSE06 single point (10 atoms, 3×3×3 k-mesh, spin-polarised): 18 s on 16 vCPUs (Intel Xeon).", "HSE06 DFPT permittivity and Born charges with their ground state (10 atoms, 3×3×3 k-mesh, further k-points of its own for the field's response, spin-polarised): 2.8 min on 16 vCPUs (Intel Xeon).", "Together these used 50 vCPU-minutes."]}}